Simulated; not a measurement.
{"formula": "Cs2Pt3US6", "space_group": "Fmmm", "property": "orbital make-up of the electronic states", "method": {"name": "r²SCAN+rVV10, with Löwdin's projections of the states", "program": "our DFT code", "known_error": "In our tests on 61 crystals, our DFT code and VASP agreed within 0.05 eV on a centre and 1 point on a share nine times in ten, but another choice of orbitals often changes a share by 10 to 60% of itself, and typically moves a centre by 0.1 eV, or by 0.3 for an early metal's d and 0.7 for a metal's p."}, "notes": ["Our DFT code projects the states on free atoms' orbitals, made orthogonal by Löwdin's method, and our own script averages over energy, so counts and shares are approximate.", "A shell's centre is the mean energy of the middle 80% of its filled states, over all its element's atoms, and its marks are the means around their 10% and 90% points. Its count includes its share of the bonds, so a formally empty shell has one too.", "Energies are from the valence-band top, and states are counted down to −12 eV, or −17 for Cs 5p, U 6d and S 3p. A shell may have gaps between its marks, so its centre is a mean and needn't be a level. Weight in a distant band can pull a mark far out, and the centre too.", "In reality the 5f states of U are much changed by spin–orbit coupling and by correlation, which are left out, so their figures are only a rough guide.", "The shares of the highest filled and the lowest empty state are means over any states that are degenerate with them. Those within 0.3 eV can differ, since a flatter band nearby can outweigh that state.", "The rest of the states lies in shells that aren't named, such as most elements' outer s, or in no orbital, as between the atoms. Most metals' empty p shells aren't projected on, so their neighbours' counts and shares take in part of that weight.", "The empty d shell of Cs isn't projected on, so the other atoms' shares take in part of that weight.", "The d shell of U is wide enough to take in part of the neighbours' states, so its weight in the filled states can be too high.", "These states are calculated without spin–orbit coupling, which would split Cs 5p and Pt 5d.", "The remaining notes are on the crystal's structure and ground state.", "A partly filled 5f shell has several states in r²SCAN, and a calculation can end in one that is up to 0.1 eV per atom above the lowest, with another gap and another ranking of the magnetic orders.", "The ground state's moments on uranium are the spins alone, without the orbital moments that spin–orbit coupling brings. The real moments on uranium, and their order, may be quite different, or they may vanish.", "r²SCAN puts the filled 5f levels of uranium too high and the empty ones too low, so the real gap may be much wider than r²SCAN's.", "r²SCAN+rVV10 can choose the wrong magnetic order, or give one to a crystal that really has none."], "caution": "The crystal's structure or ground state is in some doubt; see the notes after the results.", "structure": {"cell": {"a": 9.792, "b": 14.949, "c": 17.028}, "sites": [["Cs", "8f", 0.25, 0.25, 0.25], ["Cs", "8h", 0, 0.1965, 0], ["Pt", "8g", 0.3287, 0, 0], ["Pt", "16n", 0.1641, 0, 0.1604], ["U", "8i", 0, 0, 0.3327], ["S", "16m", 0, 0.1058, 0.1996], ["S", "32p", 0.1927, 0.1073, 0.4002]], "relaxed_in": "r²SCAN+rVV10", "starting_structure": "a measured one from the Crystallography Open Database"}, "values": {"filled_shells": {"Cs 5p": {"electrons_per_atom": 6.0, "centre_eV": -8.73, "lower_mark_eV": -8.8, "upper_mark_eV": -7.9}, "Pt 5d": {"electrons_per_atom": 8.6, "centre_eV": -3.31, "lower_mark_eV": -5.8, "upper_mark_eV": -1.2}, "U 6d": {"electrons_per_atom": 2.5, "centre_eV": null, "lower_mark_eV": null, "upper_mark_eV": -1.7}, "U 5f": {"electrons_per_atom": 2.8, "centre_eV": -0.82, "lower_mark_eV": -3.1, "upper_mark_eV": -0.1}, "S 3p": {"electrons_per_atom": 4.6, "centre_eV": -3.64, "lower_mark_eV": -6.2, "upper_mark_eV": -1.3}}, "shares_within_0.3_eV_of_the_valence_band_top_percent": {"U 5f": 82, "S 3p": 13, "Pt 5d": 3, "the rest": 2}, "shares_within_0.3_eV_of_the_conduction_band_bottom_percent": {"U 5f": 73, "S 3p": 11, "Pt 5d": 10, "U 6d": 5, "the rest": 2}, "shares_of_the_highest_filled_state_percent": {"U 5f": 82, "S 3p": 15, "Pt 5d": 1, "the rest": 2}, "shares_of_the_lowest_empty_state_percent": {"U 5f": 69, "Pt 5d": 13, "S 3p": 11, "U 6d": 5, "the rest": 2}, "other_spins_edge_below_the_valence_band_top_eV": 0.7, "other_spins_edge_above_the_conduction_band_bottom_eV": 0.61, "top_and_bottom_have_opposite_spins": false}, "ground_state": {"method": "r²SCAN+rVV10", "program": "our DFT code", "energy_above_hull_meV_per_atom": 0, "magnetic_order": "ferromagnetic", "kind_of_order_is_decided_in_this_method": false}, "notes_on_the_results": {"notes": ["Part of U 6d lies far down, among the s bands, which pull its lower mark down to −13.6 eV, and can pull its centre too, which comes out at −5.10 eV, so neither is given as a value.", "The highest energy at which Cs 5p holds most of the states is −8.54 eV, and the next band begins 1.65 eV above that.", "The remaining notes are on the crystal's structure and ground state.", "The magnetic order is undecided, since the lowest states are too close to rank with confidence.", "The gap depends on the order: in r²SCAN+rVV10 and on the same k-points, another state, with opposed spins and no net moment, has a gap that is 0.18 eV wider."]}, "run_times": {"this_property": ["Our DFT code, r²SCAN+rVV10 single point with density of states (24 atoms, 4×4×4 k-mesh, 8×8×8 k-mesh for the density of states, spin-polarised): 3.1 min on 16 vCPUs (AMD EPYC)."]}}